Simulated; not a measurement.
{"formula": "La6PtZn5", "space_group": "Cmmm", "property": "optical response and colour of a metal", "method": {"name": "r²SCAN", "program": "dft", "known_error": "In our tests on 21 metals, its reflectance near 633 nm missed the measured one by 4 percentage points in the median, but by 19 to 28 in copper, TiN and AuAl₂, and in an earlier test by 38 in VN."}, "notes": ["The spectrum is that of independent particles, without local fields or spin–orbit coupling. The free electrons' damping isn't calculated, but taken as 0.1 eV. The transitions between bands are smeared by 0.1 eV, and their lifetimes, which would smooth peaks and dips, are left out.", "A reflectance is a flat surface's at normal incidence, and the colour is that of its mirror reflection in daylight. They and ε are means over polarisations. The film is free-standing and has that mean ε, and the sunlight is AM1.5G. The sphere is far smaller than the wavelength, and a value for a range is a mean over photon energy. The dip is the lowest clear local minimum from 390 to 750 nm, and its place is only rough.", "r²SCAN misplaces the f levels of La, so the transitions from or to them are unreliable.", "The lowest plasmon is taken as the first energy at which ε₁ rises through zero with an ε₂ under 2, or under 5 if that zero is sharp. The strongest peak of energy loss can lie far higher. Over 8 eV ε₁ often grazes zero, so the plasmon can be many eV wide, and another zero could have counted. Its energy hasn't been tested against measurement."], "values": {"unscreened_plasma_energy_of_free_electrons_eV": 3.22, "least_unscreened_plasma_energy_over_polarisations_eV": 3.15, "polarisation_of_plasmon_and_onset": "none, as they are those of the mean ε", "lowest_plasmon_eV": 11.75, "interband_onset_eV": null, "reflectance_percent": {"450 nm": 62, "550 nm": 62, "633 nm": 59, "650 nm": 58}, "permittivity_at_633_nm": {"ε1": -4.3, "ε2": 21}, "dip_in_reflectance": {"wavelength_nm": 660, "reflectance_percent": 58}, "interband_ε2": {"0.5 eV": 71, "0.75 eV": 47, "1 eV": 34, "1.25 eV": 29, "1.5 eV": 25, "2 eV": 21, "3 eV": 7.6, "5 eV": 8.8}, "plasmonic_quality_−ε1/ε2_at_633_nm": 0.2, "colour_CIELAB": {"L*": 83, "a*": -4, "b*": 0, "C*": 4}, "sunlight_absorbed_by_an_opaque_piece_percent": 37, "daylight_through_a_10_nm_film_percent": 22, "width_of_hyperbolic_range_eV": 0.0, "absorption_of_a_small_sphere_in_water_um2_per_um3": {"400 to 700 nm": 21, "700 to 1350 nm": 5.4}, "mean_interband_ε2_from_800_to_2500_nm": 38}, "structure": {"cell": {"a": 5.283, "b": 15.905, "c": 7.448}, "sites": [["La", "4k", 0, 0, 0.2405], ["La", "8n", 0, 0.3394, 0.2473], ["Pt", "2b", 0.5, 0, 0], ["Zn", "2c", 0.5, 0, 0.5], ["Zn", "4i", 0, 0.1791, 0], ["Zn", "4j", 0, 0.174, 0.5]], "relaxed_in": "r²SCAN", "starting_structure": "a calculated one from the Alexandria database"}, "ground_state": {"method": "r²SCAN", "program": "dft", "energy_above_hull_meV_per_atom": 26, "magnetic_order": "none"}, "notes_on_the_results": {"notes": ["The free electrons' plasma energy is 3.22 eV (3.3 along a, 3.2 along b and 3.2 along c). With the transitions between bands, the lowest plasmon lies at 11.75 eV, where the mean ε₁ rises through zero and ε₂, with the free electrons' part, is 0.39.", "Up to 8 eV, the mean ε₂ of the transitions between bands has a local peak of 9.0 at 5.0 eV. It is already over 1 at 0.3 eV, the lowest energy that is looked at, so no onset is given. A clear window, in which it stays under 1 just above the plasmon, is looked for only where the plasmon lies under 5 eV.", "The absorption of a small sphere of it in water has no strong, clear peak between 0.5 and 5 eV, but rises to 56 μm² per μm³ by 5 eV. The sphere's plasmon needs ε₁ near −3.5 and a small ε₂.", "From 4.09 eV to 4.38 eV, ε₁ is negative for one polarisation and positive for another, and that is the widest of several such stretches. But to count as hyperbolic it has to be larger in size than ε₂ in both, and no such range is 0.05 eV wide. Within that stretch it comes nearest at 4.24 eV, where ε is 0.35 + 7.0i along a, −0.63 + 6.8i along b and −0.43 + 6.8i along c."]}, "run_times": {"this_property": ["r²SCAN single point with independent-particle optics (12 atoms, 192 k-points, 96-point k-mesh for the optics, 237 bands, k·p interpolation between the k-points): 4.5 min on 4 vCPUs (Intel Xeon)."]}}